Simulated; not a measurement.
{"formula": "Sr2Ca8Mg", "space_group": "C2/m", "property": "magnetic moments under pressure", "method": {"name": "r²SCAN, from cells of slightly less and more volume with the shape and atoms relaxed, at 0 K", "program": "dft", "known_error": "In our tests of r²SCAN on three strongly magnetic metals, the net moment's fall with pressure was within 12% of the measured one in two of them, but three times too small in YFe₂, and in 29 crystals whose d ln m/d ln V was 1 or more, another meta-GGA found no magnetic order in half, and typically differed by a factor of two in the rest."}, "caution": "The crystal's structure or ground state is in some doubt; see the notes after the results.", "structure": {"cell": {"a": 20.458, "b": 6.126, "c": 7.598, "beta": 94.01}, "sites": [["Sr", "4i", 0.2761, 0, 0.3472], ["Ca", "4i", 0.0845, 0, 0.417], ["Ca", "4i", 0.1607, 0, 0.8993], ["Ca", "4i", 0.3545, 0, 0.8301], ["Ca", "4i", 0.4649, 0, 0.2525], ["Mg", "2a", 0, 0, 0]], "relaxed_in": "r²SCAN", "starting_structure": "a calculated one from the Alexandria database"}, "values": {"hydrostatic_bulk_modulus_GPa": 16.5}, "ground_state": {"method": "r²SCAN", "program": "dft", "energy_above_hull_meV_per_atom": 46, "magnetic_order": "ferromagnetic", "kind_of_order_is_decided_in_this_method": false}, "notes_on_the_results": {"notes": ["With 2% less and more volume (steps of 0.02 in ln V), and the shape and atoms relaxed, in the same magnetic order, the pressure changes by +0.34 and −0.32 GPa, which is a bulk modulus of 16.5 GPa. Each 1% of volume changes a by 0.38%, b by 0.36% and c by 0.25%, and the angles too.", "The integral of the spin density's size, which is 0.27 μB per atom, changes by −0.75% when squeezed and by +0.29% when stretched, so d ln m/d ln V is 0.26. The net moment changes by +0.034 and −0.040 μB per formula unit.", "The remaining notes are on the crystal's structure and ground state.", "The magnetic order is undecided, since the lowest states are too close to rank with confidence. DFT often gives a metal weak moments that the real one lacks, so this one's may not be real."]}, "run_times": {"this_property": ["r²SCAN relaxation in a fixed cell, 9 runs (11 atoms, 192 k-points, spin-polarised): from 43 s (1 step) to 4.1 min (3 steps) on 16 vCPUs, summing to 16 min."]}}